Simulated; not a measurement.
{"formula": "NaSr2CeF8", "space_group": "I-4m2", "property": "relaxed structure and formation energy", "method": {"name": "r²SCAN+U (U = 1 eV on Ce)", "program": "dft", "known_error": "On oxides and halides of Ce and uranium in our tests, it missed measured formation enthalpies by 0.04 eV per atom on average."}, "notes": ["A learned potential took the relaxation's first steps, and DFT finished it. No distortion of lower symmetry was looked for, except any that an order of spins or orbitals brings, so the crystal may be unstable against one.", "The hull is built from a list of measured and predicted phases of these elements, in the same method. Most of those were relaxed by a learned potential and then loosely by DFT, which in a few left the potential's cell as it was.", "The energies of the metals with a U, and of O₂, F₂ and Cl₂, each have a shift that is fitted to measured formation enthalpies.", "In our tests on fluorides of Cr and Co, the method favoured the metal's higher valence by about 0.2 eV per metal atom, which bears on the energy above the hull.", "A label such as Sr1 counts that element's sites, in the structure's order.", "The formation energy is relative to bcc Na, fcc Sr (ferromagnetic in r²SCAN, unlike the real metal; the moments lower that metal by about 8 meV per Sr atom), Ce's fitted energy and F₂'s fitted energy.", "Our list of phases has no other structure of this formula, so none was compared.", "In our tests on UO₂, CeO₂ and CeF₃, the gap in r²SCAN+U was about 1 to 3 eV too narrow (against the measured gaps in Chen and Kaltsoyannis, J. Phys. Chem. C 126, 11426, 2022; Lukens et al., Chemical Science, 2023; and Itoh et al., Journal of Luminescence, 2009).", "r²SCAN+U can choose the wrong magnetic order, or give one to a crystal that really has none."], "caution": "Some of these results are doubtful; see the notes after them.", "values": {"formation_energy_eV_per_atom": -4.102, "energy_above_hull_meV_per_atom": 17, "band_gap_eV": 2.03, "gap_is_direct": true, "least_direct_gap_eV": 2.03, "density_g_per_cm3": 4.36, "volume_Å3_per_atom": 15.55, "magnetic_order": "ferromagnetic", "kind_of_order_is_decided_in_this_method": false, "net_moment_μB_per_formula_unit": 1.0, "dimensions_of_bonding": 3, "is_polar": false, "nearest_neighbours_Å": {"Ce–F": 2.41, "Sr–F": 2.49, "Na–F": 2.5}, "neighbours": {"Na": "8 F at 2.50 Å [NaF₈ cube]", "Sr1": "8 F at 2.49 Å [SrF₈ cube]", "Sr2": "8 F at 2.49 Å [SrF₈ cube]", "Ce": "8 F at 2.41 Å [CeF₈ cube]", "F": "1 Ce at 2.41 Å, 2 Sr at 2.49 Å and 1 Na at 2.50 Å"}, "lowest_mixture_of_other_formulas": [{"formula": "SrF2", "space_group": "Fm-3m", "share_of_atoms": 0.5, "formation_energy_eV_per_atom": -4.254, "structure_is_from": "the Materials Project"}, {"formula": "NaCeF4", "space_group": "P3", "share_of_atoms": 0.5, "formation_energy_eV_per_atom": -3.984, "structure_is_by_analogy": true}], "energy_above_that_mixture_meV_per_atom": 17}, "structure": {"cell": {"a": 5.718, "c": 11.411}, "sites": [["Na", "2a", 0, 0, 0], ["Sr", "2b", 0, 0, 0.5], ["Sr", "2c", 0, 0.5, 0.25], ["Ce", "2d", 0, 0.5, 0.75], ["F", "16j", 0.243, 0.2551, 0.6285]], "relaxed_in": "r²SCAN+U (U = 1 eV on Ce)", "before_relaxation": {"source": "a calculated one from the Alexandria database", "space_group": "I-4m2", "cell": {"a": 5.774, "c": 11.553}, "sites": [["Na", "2a", 0, 0, 0], ["Sr", "2b", 0, 0, 0.5], ["Sr", "2c", 0, 0.5, 0.25], ["Ce", "2d", 0, 0.5, 0.75], ["F", "16j", 0.2412, 0.2556, 0.6292]]}}, "notes_on_the_results": {"notes": ["The lowest orders that were compared lie within 1 meV per magnetic atom of each other, so in this method the crystal would order only below about 10 K, if at all, unless other pairs of spins couple more strongly.", "Through its 8 F, Na shares edges with 8 Sr and 4 Ce. Through its 8 F, each Sr shares edges with 4 Na, 4 Sr and 4 Ce. Through its 8 F, Ce shares edges with 4 Na and 8 Sr.", "The magnetic order is undecided, since the lowest states are too close to rank with confidence.", "An order of the f orbitals strains the crystal by up to 0.5% and shifts atoms by up to 0.02 Å, which is averaged out in the structure that is given. Before that averaging, Ce has 8 F (4 at 2.39 and 4 at 2.43 Å).", "Occupations of the f shells' natural orbitals, out of 1 for each spin, with U = 1 eV on Ce: Ce, majority 1.00, 0.04, 0.02, 0.01 × 4 and minority 0.03, 0.01 × 6.", "The electrons with a U may settle in several states, and this is the lowest that a search found in this cell. The orbitals with a U have less symmetry than the starting structure, and the atoms were free to follow. The moment on Ce is the spin alone, without the orbital moment, which opposes the spin and is usually larger.", "The band gap is direct, at the zone-boundary point k = (0, 0, 1). Both edges of the gap belong to the majority spin. The conduction bands are as low at the zone-boundary point k = (0.5, 0.5, 0), to within 0.01 eV. Here k is in the reciprocal axes of the conventional cell."]}, "run_times": {"relaxation_and_ground_state": ["The learned potential PET-MAD, first guess at the structure, which DFT may not use (12 atoms): 11 s on 4 vCPUs (Intel Xeon).", "r²SCAN+U single point, 16 runs: from 7 s (12 atoms, 32 k-points, light settings) to 79 s (12 atoms, 75 k-points, spin-polarised) on 4 vCPUs (Intel Xeon), summing to 10 min.", "r²SCAN+U single point, 2 runs (24 atoms, spin-polarised): 13 s (32 k-points, light settings) and 47 s (128 k-points) on 16 vCPUs (Intel Xeon).", "r²SCAN+U search for the lowest filling of the orbitals, 3 runs (12 atoms, 16 k-points, spin-polarised, light settings): 9 s to 3.7 min each on 4 vCPUs (Intel Xeon), summing to 5.8 min.", "r²SCAN+U relaxation, 5 runs (12 atoms, spin-polarised): from 31 s (4×4×4 k-mesh, 2 steps) to 61 s (75 k-points, 6 steps) on 16 vCPUs, summing to 3.3 min.", "r²SCAN+U single point with band energies, 2 runs (12 atoms, 256 k-points, spin-polarised): 26 s (bands at 23 k-points) and 43 s (bands at 71 k-points) on 16 vCPUs (Intel Xeon).", "Together these used 2.5 vCPU-hours."]}}